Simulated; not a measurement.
{"formula": "Ba2B6O9(OH)4", "space_group": "P2_1", "property": "the gap, split-off energies, and Rashba and valley splittings of an insulator", "method": {"name": "a study of the band edges with spin–orbit coupling, starting from the crystal as relaxed in r²SCAN", "program": "dft", "settings": {"functional": "r2SCAN"}, "run_in": "r²SCAN with spin–orbit coupling", "as_run": ["The DFT code calculated the crystal again in r²SCAN with spin–orbit coupling, self-consistently and with no atom moved."], "in_general": "The DFT code finds the band edges self-consistently with spin–orbit coupling, on the ground state's structure. A Rashba or other linear coefficient is half the slope at which the spins' branches part, from where time reversal joins them. In r²SCAN, split-off energies lie typically 5% under the measurements in Carrier and Wei (arXiv:cond-mat/0403409). One giant Rashba splitting matches Sakano's photoemission (arXiv:1205.3005). The gaps are too narrow. The DFT code gives the levels and spins. Our own scripts take their differences and slopes, and take the crystal field out of a split-off energy by Hopfield's model."}, "notes": ["The DFT code calculated the crystal again in r²SCAN with spin–orbit coupling, self-consistently and with no atom moved."], "values": {"band_gap_with_spin–orbit_coupling_in_r²SCAN_in_eV": 6.06, "split-off_energy_of_the_valence_edge_in_r²SCAN_in_eV": null, "spin_splitting_at_the_valence_edge_in_r²SCAN_in_meV": 0, "linear_coefficient_of_the_valence_edge's_spin_splitting_in_r²SCAN_in_eV_Å": 0.01, "share_of_Rashba's_pattern_in_the_valence_edge's_spins_in_r²SCAN_in_%": 0, "share_of_the_valence_edge's_spins_on_one_axis_in_r²SCAN_in_%": null, "overall_share_of_the_valence_edge's_spins_on_one_axis_in_r²SCAN_in_%": null, "split-off_energy_of_the_conduction_edge_in_r²SCAN_in_eV": null, "spin_splitting_at_the_conduction_edge_in_r²SCAN_in_meV": 0, "linear_coefficient_of_the_conduction_edge's_spin_splitting_in_r²SCAN_in_eV_Å": 0.0, "share_of_Rashba's_pattern_in_the_conduction_edge's_spins_in_r²SCAN_in_%": 0, "share_of_the_conduction_edge's_spins_on_one_axis_in_r²SCAN_in_%": null, "overall_share_of_the_conduction_edge's_spins_on_one_axis_in_r²SCAN_in_%": null, "valley_splitting_of_the_valence_edge_in_r²SCAN_in_meV": 0}, "structure": {"cell": {"a": 6.837, "b": 8.721, "c": 8.474, "beta": 100.68}, "sites": [["Ba", "2a", 0.1952, 0, 0.2822], ["Ba", "2a", 0.2458, 0.1397, 0.7638], ["H", "2a", 0.184, 0.8017, 0.6051], ["H", "2a", 0.3228, 0.5477, 0.7381], ["H", "2a", 0.3789, 0.8387, 0.0062], ["H", "2a", 0.4416, 0.2692, 0.2095], ["B", "2a", 0.0721, 0.3544, 0.0574], ["B", "2a", 0.0955, 0.3638, 0.3667], ["B", "2a", 0.1403, 0.6344, 0.0527], ["B", "2a", 0.355, 0.5699, 0.4089], ["B", "2a", 0.367, 0.463, 0.9636], ["B", "2a", 0.4577, 0.2935, 0.4526], ["O", "2a", 0.0083, 0.5158, 0.0344], ["O", "2a", 0.0375, 0.2944, 0.2075], ["O", "2a", 0.063, 0.7747, 0.0794], ["O", "2a", 0.0823, 0.8736, 0.5573], ["O", "2a", 0.162, 0.5273, 0.3614], ["O", "2a", 0.2507, 0.2705, 0.4657], ["O", "2a", 0.2669, 0.465, 0.7924], ["O", "2a", 0.2802, 0.337, 0.039], ["O", "2a", 0.3351, 0.6137, 0.0411], ["O", "2a", 0.4087, 0.7232, 0.4078], ["O", "2a", 0.4171, 0.9459, 0.0173], ["O", "2a", 0.4879, 0.721, 0.6908], ["O", "2a", 0.4973, 0.962, 0.5481]], "relaxed_in": "r²SCAN", "starting_structure": "a measured one from the Crystallography Open Database"}, "notes_on_the_results": {"notes": ["Band gap with the coupling: 6.06 eV, direct, at Γ, against 6.06 eV without it.", "Without the coupling, neither edge is a threefold level that lies clear of the other bands, so no split-off energy is given.", "Spins at the valence edge: the band's two branches lie within 1 meV of each other. Near Γ they have no splitting that is linear in k, or one with a coefficient under 0.05 eV Å. The fit gives about 0.007, which is too small for this tool to resolve.", "Spins at the conduction edge: the band's two branches lie within 1 meV of each other. Near Γ they have no splitting that is linear in k, or one with a coefficient under 0.05 eV Å."]}, "run_times": {"this_calculation": ["r²SCAN+SOC single point with band energies (50 atoms, 24 k-points, with a search for the band edges over many further k-points): 3.6 min on 16 vCPUs (Intel Xeon)."]}}